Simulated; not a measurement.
{"material": "amorphous SiO₂/largely crystalline HfO₂ with an oxide layer of 50% C and 50% Ta", "family": "dipole layers between amorphous silica and largely crystalline hafnia", "design": {"dopant": "Ta", "codopant": "C", "share": 50}, "added_cations_1e14_per_cm2": {"C": 3.63, "Ta": 3.63}, "method": "Learned potentials made this structure. NEP89 quenched the two films, and PET-MAD relaxed them, and then, with every mass set to 25 u, melted the middle of the stack at 5000 K, held it at 3200 K for 4.5 ps, cooled it to 1400 K in 9 ps and then to 100 K, and relaxed it. r²SCAN at 500 eV (PAW, Γ point, dipole correction) then relaxed it for up to 12 steps, towards 0.12 eV/Å. Atoms tagged 0 stayed where the potentials put them, and those tagged 2 moved as one body. The undoped stacks' and crystalline oxides' values were calculated beforehand in the DFT code, with the same PAW files. A threshold shift is the vacuum step of a blank, which is the same stack with a layer of HfO₂, less this stack's. In trials with C alone, no chain of bonds joined the silica to the hafnia in 12 of 16 cells. The shift of such a cell is that of two separate faces with the oxide between them, and not of a bonded gate stack. About half of the carbon was free CO₂.", "check_against_measurements": "This method missed its check: for six elements, differences between mean shifts were 0.32 V off, where 0.25 was allowed and predicting no change gives 0.44. That supports a large change's direction, and not its size. The other quantities are unchecked.", "limits": "There is no silicon channel, gate metal or fixed charge, and the layer was put at the interface by hand. The potentials have no explicit long-range electrostatics. PET-MAD's energies favour large dipoles more than r²SCAN's do, so it probably exaggerates differences between layers. The slab's free faces can set its gap. The melt's height is fixed by an assumed volume for each oxide, which the added thickness mostly repeats.", "note": "This is one small glass. Its step scatters from glass to glass by 0.6 to 1.2 V, depending on the layer, so only the mean of many is a prediction. A state's shares are as the DFT code divides it among the atoms, and another division would give other shares.", "zero_of_the_shifts": "The blank only adds HfO₂ to HfO₂, which should shift nothing, yet its vacuum step lies 0.26 ± 0.05 V from that of the stack with no layer, for an unknown cause. So the zero of these shifts is unsure by about that much, and those from the blank were mostly more negative than the measured ones.", "threshold_shift_of_all_cells_V": {"mean": -0.28, "standard_error": 0.088, "cells": 122, "mean_from_the_stack_with_no_layer": -0.017}, "r2SCAN": {"vacuum_step_hafnia_less_silica_eV": -1.47, "slab_gap_eV": 4.295, "highest_filled_state_shares": {"O": 0.94, "Si": 0.0, "Hf": 0.06, "C": 0.0, "Ta": 0.0}, "lowest_empty_state_shares": {"O": 0.34, "Si": 0.01, "Hf": 0.09, "C": 0.02, "Ta": 0.54}, "threshold_shift_V": -0.089, "largest_force_left_eV_per_angstrom": 0.05, "dopants": {"C": {"effective_coordination_number": 2.49, "oxygen_bond_angstrom": 1.224, "share_of_its_oxygens_on_Si": 0.0, "share_of_its_oxygens_on_Hf": 0.2}, "Ta": {"effective_coordination_number": 4.51, "oxygen_bond_angstrom": 1.91, "share_of_its_oxygens_on_Si": 0.18, "share_of_its_oxygens_on_Hf": 0.59}}, "Si_O_Si_bridges": 46, "oxygens_on_one_Si": 4, "O_O_bonds": 0}, "structure_from_the_learned_potentials": {"cell_angstrom": [10.5, 10.5, 30.0], "elements": "O O Si O O O O Si Si O O Si O O O Si O O Si Si Si O O Si O O O Si O O Si Si O O O O O Si Si O O O Si Si O O Si O O Si O O O O O O O O O Si O Si Si O O O O Si Si O O Si O Hf O Hf O Hf Hf O O Hf Hf O O O O Hf O O O O O O O Hf O Hf O Hf O Hf O O Hf O O Hf O O O Hf O Hf O O O O O Hf O O O Hf O O O O Hf Hf O Hf Hf Hf O O O Hf O O O O O Hf O O O C O O C O C O O Ta O C O O O Ta O O O O O Ta O Ta", "tags": "01110100010100111001001000001100110001001010111011101010000110101111011111221112112122221122211211111212211122222222111112111212122112122221122211111111111111111111111111", "positions_angstrom": [[2.293, 9.936, 7.187], [7.849, 0.651, 10.014], [4.929, 7.411, 11.762], [2.636, 4.427, 11.093], [10.026, 10.475, 7.392], [5.805, 5.293, 14.999], [7.614, 9.796, 6.084], [3.198, 8.731, 6.593], [0.568, 2.601, 8.66], [3.302, 0.843, 12.082], [9.346, 1.275, 5.296], [2.992, 9.798, 12.516], [1.461, 1.271, 8.668], [9.196, 4.045, 5.427], [4.678, 3.139, 12.057], [6.854, 6.376, 9.733], [5.222, 7.25, 13.38], [6.15, 9.936, 8.239], [1.002, 10.329, 8.087], [8.113, 4.474, 11.837], [3.392, 6.002, 7.469], [3.493, 7.612, 7.746], [7.76, 4.543, 13.444], [0.441, 7.893, 5.793], [5.853, 1.203, 6.278], [0.282, 7.858, 7.434], [1.754, 5.787, 7.536], [6.083, 5.442, 6.735], [8.356, 6.985, 9.642], [5.365, 0.678, 10.71], [0.398, 6.431, 8.245], [9.341, 2.633, 6.216], [4.521, 5.892, 11.365], [3.625, 2.448, 9.824], [2.081, 8.043, 5.521], [0.166, 2.857, 7.118], [4.703, 9.292, 6.111], [2.961, 3.906, 9.574], [6.062, 10.117, 6.623], [10.09, 9.16, 5.212], [7.029, 5.012, 10.689], [6.029, 2.026, 8.738], [3.884, 4.586, 12.095], [9.2, 10.286, 5.987], [0.758, 9.518, 9.506], [1.445, 3.837, 9.082], [0.245, 9.627, 11.05], [9.614, 5.577, 7.649], [9.973, 0.541, 11.371], [4.257, 1.786, 11.176], [9.758, 2.46, 9.555], [6.267, 6.156, 8.178], [3.592, 5.109, 13.602], [4.55, 5.86, 6.268], [1.473, 9.507, 12.081], [10.116, 6.56, 5.281], [7.469, 5.895, 5.962], [5.995, 3.833, 6.739], [8.076, 2.392, 7.196], [6.348, 0.601, 9.424], [8.853, 2.968, 15.799], [9.087, 5.544, 6.072], [8.968, 1.626, 10.678], [3.85, 4.76, 8.439], [9.799, 8.322, 11.39], [9.328, 5.586, 11.678], [6.084, 7.562, 10.612], [9.579, 6.871, 10.706], [6.465, 2.39, 7.221], [8.4, 2.867, 11.6], [0.42, 6.548, 9.827], [4.564, 6.151, 14.401], [6.285, 4.463, 21.082], [8.121, 0.233, 20.596], [4.637, 0.486, 22.779], [8.129, 1.748, 24.358], [1.071, 7.406, 19.325], [1.29, 5.946, 20.615], [2.879, 3.461, 19.2], [6.375, 2.899, 24.787], [4.684, 4.786, 18.96], [2.637, 8.538, 19.218], [9.876, 4.333, 23.256], [9.844, 9.694, 21.167], [4.637, 5.736, 22.774], [9.882, 0.457, 24.732], [1.126, 0.491, 22.774], [4.631, 6.995, 24.355], [1.515, 2.281, 20.061], [6.603, 4.619, 17.248], [9.885, 8.148, 24.785], [8.133, 8.464, 22.972], [4.634, 8.462, 22.966], [6.404, 9.786, 21.21], [9.955, 4.879, 21.089], [4.63, 1.748, 24.358], [4.377, 2.371, 19.952], [4.655, 6.143, 20.621], [7.955, 10.262, 18.596], [6.234, 3.331, 19.199], [5.027, 10.098, 18.912], [1.127, 1.748, 24.357], [1.139, 4.607, 19.042], [1.126, 3.215, 22.965], [1.129, 6.999, 24.352], [2.88, 10.066, 20.839], [6.696, 1.685, 20.399], [10.099, 3.223, 19.45], [6.386, 0.458, 24.73], [4.629, 3.21, 22.963], [2.879, 5.706, 24.717], [9.882, 9.585, 23.258], [8.125, 5.741, 22.775], [2.878, 4.329, 23.253], [8.127, 3.214, 22.967], [1.121, 5.739, 22.772], [10.075, 1.972, 17.973], [0.916, 10.088, 18.864], [2.972, 7.243, 20.969], [5.136, 6.171, 17.321], [8.759, 6.597, 18.987], [2.88, 8.146, 24.783], [8.659, 5.834, 15.958], [4.886, 0.571, 20.67], [9.623, 1.691, 20.681], [6.38, 5.706, 24.731], [2.922, 4.639, 20.984], [6.38, 8.148, 24.788], [10.175, 0.099, 17.328], [6.385, 9.581, 23.261], [8.137, 0.49, 22.776], [0.891, 0.48, 20.65], [7.96, 5.646, 20.631], [6.378, 4.333, 23.258], [8.17, 3.958, 19.388], [9.877, 2.9, 24.785], [2.88, 0.456, 24.725], [8.131, 6.996, 24.359], [2.878, 2.897, 24.783], [4.194, 7.206, 18.77], [6.454, 6.942, 20.538], [1.132, 8.465, 22.961], [9.876, 5.707, 24.727], [2.883, 9.581, 23.258], [3.122, 9.691, 14.142], [3.219, 3.548, 17.084], [6.601, 7.584, 17.259], [0.82, 6.473, 14.94], [6.096, 1.911, 17.76], [3.922, 8.684, 11.731], [3.191, 2.326, 16.69], [3.326, 1.918, 15.495], [7.961, 2.022, 15.725], [3.007, 1.406, 17.588], [6.832, 2.445, 15.257], [3.01, 10.334, 15.942], [7.028, 9.814, 13.058], [7.38, 9.081, 13.88], [7.736, 8.343, 14.7], [8.157, 0.828, 16.132], [5.088, 10.251, 16.166], [7.464, 4.449, 15.366], [1.114, 0.162, 15.999], [0.602, 7.51, 14.468], [1.028, 5.439, 15.419], [9.475, 8.662, 16.972], [2.876, 9.036, 17.238], [8.435, 7.199, 17.285], [3.952, 6.689, 15.787], [6.235, 0.113, 17.588]]}, "structure_after_r2SCAN": {"cell_angstrom": [10.5, 10.5, 30.0], "elements": "O O Si O O O O Si Si O O Si O O O Si O O Si Si Si O O Si O O O Si O O Si Si O O O O O Si Si O O O Si Si O O Si O O Si O O O O O O O O O Si O Si Si O O O O Si Si O O Si O Hf O Hf O Hf Hf O O Hf Hf O O O O Hf O O O O O O O Hf O Hf O Hf O Hf O O Hf O O Hf O O O Hf O Hf O O O O O Hf O O O Hf O O O O Hf Hf O Hf Hf Hf O O O Hf O O O O O Hf O O O C O O C O C O O Ta O C O O O Ta O O O O O Ta O Ta", "tags": "01110100010100111001001000001100110001001010111011101010000110101111011111221112112122221122211211111212211122222222111112111212122112122221122211111111111111111111111111", "positions_angstrom": [[2.293, 9.936, 7.187], [7.875, 0.622, 9.967], [4.95, 7.429, 11.595], [2.706, 4.39, 11.101], [10.026, 10.475, 7.392], [6.088, 5.551, 14.94], [7.614, 9.796, 6.084], [3.198, 8.731, 6.593], [0.568, 2.601, 8.66], [3.271, 0.835, 11.931], [9.346, 1.275, 5.296], [3.037, 9.77, 12.328], [1.461, 1.271, 8.668], [9.196, 4.045, 5.427], [4.792, 3.107, 11.927], [6.912, 6.393, 9.668], [5.28, 7.33, 13.197], [6.15, 9.936, 8.239], [1.002, 10.329, 8.087], [8.126, 4.449, 11.687], [3.392, 6.002, 7.469], [3.493, 7.612, 7.746], [7.676, 4.587, 13.235], [0.441, 7.893, 5.793], [5.853, 1.203, 6.278], [0.282, 7.858, 7.434], [1.754, 5.787, 7.536], [6.083, 5.442, 6.735], [8.412, 7.004, 9.596], [5.386, 0.643, 10.677], [0.398, 6.431, 8.245], [9.341, 2.633, 6.216], [4.577, 5.891, 11.224], [3.627, 2.43, 9.747], [2.081, 8.043, 5.521], [0.166, 2.857, 7.118], [4.703, 9.292, 6.111], [2.964, 3.895, 9.558], [6.062, 10.117, 6.623], [10.09, 9.16, 5.212], [7.066, 4.992, 10.545], [6.029, 2.026, 8.738], [4.031, 4.565, 12.0], [9.2, 10.286, 5.987], [0.754, 9.51, 9.496], [1.433, 3.839, 9.11], [0.245, 9.609, 11.038], [9.614, 5.577, 7.649], [9.976, 0.521, 11.364], [4.284, 1.769, 11.083], [9.754, 2.443, 9.536], [6.267, 6.156, 8.178], [3.887, 5.056, 13.531], [4.55, 5.86, 6.268], [1.485, 9.476, 12.052], [10.116, 6.56, 5.281], [7.469, 5.895, 5.962], [5.995, 3.833, 6.739], [8.076, 2.392, 7.196], [6.37, 0.593, 9.403], [9.164, 2.941, 15.324], [9.087, 5.544, 6.072], [8.976, 1.594, 10.65], [3.85, 4.76, 8.439], [9.801, 8.307, 11.39], [9.361, 5.536, 11.582], [6.151, 7.589, 10.516], [9.614, 6.864, 10.679], [6.465, 2.39, 7.221], [8.393, 2.835, 11.546], [0.468, 6.562, 9.821], [4.758, 6.221, 14.266], [6.66, 4.418, 20.695], [8.504, 0.179, 20.193], [5.018, 0.432, 22.374], [8.51, 1.694, 23.953], [1.451, 7.327, 18.908], [1.668, 5.871, 20.208], [3.259, 3.395, 18.755], [6.756, 2.845, 24.382], [5.022, 4.756, 18.613], [2.989, 8.491, 18.876], [10.256, 4.28, 22.851], [10.213, 9.644, 20.768], [5.017, 5.682, 22.369], [10.262, 0.403, 24.327], [1.506, 0.437, 22.37], [5.012, 6.941, 23.95], [1.876, 2.238, 19.646], [6.931, 4.52, 16.97], [10.265, 8.095, 24.38], [8.513, 8.41, 22.567], [5.014, 8.409, 22.562], [6.79, 9.732, 20.802], [10.342, 4.818, 20.683], [5.01, 1.694, 23.953], [4.743, 2.328, 19.585], [5.01, 6.098, 20.261], [8.364, 10.246, 18.18], [6.594, 3.284, 18.863], [5.434, 10.073, 18.51], [1.507, 1.695, 23.952], [1.532, 4.544, 18.615], [1.506, 3.161, 22.56], [1.509, 6.945, 23.947], [3.25, 10.015, 20.442], [7.073, 1.634, 20.03], [10.474, 3.18, 19.036], [6.766, 0.404, 24.325], [5.009, 3.156, 22.558], [3.259, 5.652, 24.312], [10.262, 9.532, 22.854], [8.505, 5.687, 22.37], [3.258, 4.275, 22.848], [8.507, 3.16, 22.562], [1.501, 5.685, 22.367], [10.376, 1.958, 17.548], [1.22, 10.055, 18.479], [3.313, 7.186, 20.62], [5.46, 6.141, 17.013], [9.169, 6.584, 18.612], [3.26, 8.092, 24.378], [9.004, 5.738, 15.639], [5.274, 0.522, 20.27], [9.998, 1.643, 20.266], [6.76, 5.652, 24.326], [3.29, 4.572, 20.59], [6.76, 8.094, 24.384], [10.498, 0.077, 16.953], [6.765, 9.527, 22.856], [8.518, 0.437, 22.372], [1.258, 0.45, 20.255], [8.346, 5.604, 20.23], [6.758, 4.279, 22.853], [8.541, 3.916, 19.011], [10.257, 2.846, 24.38], [3.26, 0.403, 24.321], [8.511, 6.942, 23.954], [3.258, 2.844, 24.378], [4.557, 7.215, 18.446], [6.824, 6.87, 20.125], [1.512, 8.412, 22.556], [10.256, 5.653, 24.322], [3.263, 9.528, 22.853], [3.368, 9.613, 13.908], [3.738, 3.665, 16.622], [6.981, 7.522, 16.928], [1.261, 5.645, 14.59], [6.436, 1.873, 17.409], [3.904, 8.66, 11.476], [3.619, 2.444, 16.27], [3.76, 1.949, 15.116], [8.266, 2.006, 15.32], [3.319, 1.598, 17.229], [7.1, 2.43, 14.95], [3.35, 10.389, 15.637], [7.15, 9.927, 12.828], [7.572, 9.112, 13.535], [8.003, 8.288, 14.234], [8.47, 0.808, 15.721], [5.44, 10.259, 15.778], [7.688, 4.426, 15.149], [1.465, 0.208, 15.651], [1.23, 6.663, 14.027], [1.284, 4.631, 15.152], [9.806, 8.642, 16.505], [3.254, 9.136, 16.955], [8.813, 7.166, 16.909], [4.097, 6.713, 15.64], [6.622, 0.092, 17.172]]}, "run_times": ["melt and quench of 2 cells with the learned potential PET-MAD, 64 runs (170 atoms): 2,721 to 7,234 s each on 4 vCPUs (AMD EPYC, Intel Xeon).", "r²SCAN relaxation, 125 runs (170 atoms): 143 to 1,451 s each on 16 vCPUs (AMD EPYC, Intel Xeon).", "HSE06 single point, 4 runs (170 atoms): 526 to 774 s each on 16 vCPUs (AMD EPYC, Intel Xeon)."]}